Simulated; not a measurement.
{"property": "energy of a planar fault", "host": "SiC", "host_structure": "6H", "fault": "single Shockley stacking fault (4,2) on (0 0 0 1)", "condition": "10×10²⁰ free electrons per cm³", "series": ["The single Shockley stacking fault (4,2) on (0 0 0 1) in 6H-SiC, by free carriers"], "definition": "The energy is the excess over the perfect crystal, for each unit of the fault's area. The fault's numbers are Zhdanov's, counted towards the Si face. A negative energy means that the faulted crystal lies below the perfect one. The carriers have a uniform background of opposite charge in place of dopants, in the neutral crystal's lattice. The smearing weakens their binding, and a deep level can draw only on the carriers of this short cell.", "method": "r²SCAN, with plane waves and PAW, in a periodic cell of 36 atoms with no vacuum, and one fault in its 45 Å. The stacking defines the structure, so none was searched for. The atoms and the cell relaxed along the normal, keeping the threefold symmetry. The plane waves faded out smoothly about a cutoff of 390 eV, with Gaussian smearing of 0.1 eV, and energies are taken to zero width. It was relaxed on 17×17×1 (generalised) k-points, and its energy is on 33×33×3 (generalised). The DFT code's search for lower electronic states ran on each final structure, and included magnetic ones. HSE06, PBEsol and LDA repeated it as single points on r²SCAN's structures, at 390, 390 and 390 eV. The structures were scaled by 1.000 for PBEsol and 0.994 for LDA, which brings the pure host to that functional's own volume. HSE06 took the coarser mesh, and its energies add r²SCAN's change from that to the finer one. There is no spin–orbit coupling, and no vibration or temperature. Neighbours are listed out to 2.30 Å, or to 1.22 times the nearest one's distance if that is more.", "known_errors": "Against measured intrinsic, I2 and single Shockley faults in 20 semiconductors, the median error was 10% (6 mJ/m²) in r²SCAN, 11% in HSE06, 18% in PBEsol and 29% in LDA. r²SCAN missed by a factor of 1.7 to 4.6 in ZnO, where it was low, and in GaN, InN, BeO, ZnS and ZnSe, where it was high. Other stackings' energies weren't checked. Cells half as long again moved 14 faults' energies by 1.2 mJ/m² (0.5%) on average, and at most by 9 (2.5%). The effect of strain or of carriers hasn't been checked against measurements.", "fault_energy_mJ_per_m2": {"r2SCAN": -24.2, "HSE06": -26.7, "PBEsol": -22.7, "LDA": -22.9}, "agreement": "The methods agree on the sign. They span 4, or 17% of their mean size.", "at_the_fault_r2SCAN": {"energy_for_each_cell_of_the_plane_meV": -12.4, "area_of_that_cell_ang2": 8.21, "on_the_coarser_mesh_mJ_per_m2": -24.8, "expansion_along_the_normal_ang": 0.0, "layers_by_cubic_or_hexagonal_stacking": "hcchcchccchchcchcc", "nearest_inequivalent_atoms": [{"element": "C", "height_ang": -4.09, "stacking": "cubic", "neighbours_ang": "4 Si at 1.884", "bader_charge_e": -2.91}, {"element": "Si", "height_ang": -3.46, "stacking": "cubic", "neighbours_ang": "4 C at 1.885", "bader_charge_e": 2.88}, {"element": "C", "height_ang": -1.58, "stacking": "cubic", "neighbours_ang": "3 Si at 1.882, 1 Si at 1.887", "bader_charge_e": -2.91}, {"element": "Si", "height_ang": -0.96, "stacking": "cubic", "neighbours_ang": "3 C at 1.882, 1 C at 1.894", "bader_charge_e": 2.88}, {"element": "C", "height_ang": 0.94, "stacking": "cubic", "neighbours_ang": "3 Si at 1.883, 1 Si at 1.894", "bader_charge_e": -2.91}, {"element": "Si", "height_ang": 1.56, "stacking": "hexagonal", "neighbours_ang": "3 C at 1.883, 1 C at 1.902", "bader_charge_e": 2.88}, {"element": "C", "height_ang": 3.46, "stacking": "hexagonal", "neighbours_ang": "3 Si at 1.883, 1 Si at 1.902", "bader_charge_e": -2.9}, {"element": "Si", "height_ang": 4.08, "stacking": "cubic", "neighbours_ang": "3 C at 1.883, 1 C at 1.892", "bader_charge_e": 2.89}]}, "perfect_crystal_r2SCAN": {"space_group": "P6_3mc (186)", "unstrained_cell_to_which_the_indices_refer": {"a_ang": 3.079, "b_ang": 3.079, "c_ang": 15.107, "alpha": 90.0, "beta": 90.0, "gamma": 120.0}, "bulk_modulus_at_fixed_shape_and_sites_GPa": 227, "unstrained_gap_eV": 2.4, "atoms": [{"element": "C", "neighbours_ang": "3 Si at 1.885, 1 Si at 1.895", "bader_charge_e": -2.9}, {"element": "Si", "neighbours_ang": "4 C at 1.885", "bader_charge_e": 2.89}, {"element": "C", "neighbours_ang": "4 Si at 1.884", "bader_charge_e": -2.91}, {"element": "Si", "neighbours_ang": "3 C at 1.886, 1 C at 1.895", "bader_charge_e": 2.88}]}, "structure_r2SCAN": {"space_group": "R3m (160)", "cell_ang": [[3.079, 0.0, 0.0], [1.539, 2.666, 0.0], [-1.539, -0.889, 45.321]], "atoms_ang": ["Si 0.000 0.000 -0.001", "C 0.000 0.000 1.894", "Si 1.539 0.889 2.522", "C 1.539 0.889 4.408", "Si 3.079 1.777 5.034", "C 3.079 1.777 6.922", "Si 0.000 0.000 7.552", "C 0.000 0.000 9.447", "Si 3.079 1.777 10.075", "C 3.079 1.777 11.961", "Si 1.539 0.889 12.589", "C 1.539 0.889 14.475", "Si 0.000 0.000 15.109", "C 0.000 0.000 17.001", "Si 1.539 0.889 17.632", "C 1.539 0.889 19.515", "Si 3.079 1.777 20.144", "C 3.079 1.777 22.031", "Si 0.000 0.000 22.651", "C 0.000 0.000 24.545", "Si 1.539 0.889 25.167", "C 1.539 0.889 27.069", "Si 0.000 0.000 27.690", "C 0.000 0.000 29.582", "Si 3.079 1.777 30.216", "C 3.079 1.777 32.109", "Si 0.000 0.000 32.739", "C 0.000 0.000 34.622", "Si 1.539 0.889 35.249", "C 1.539 0.889 37.137", "Si 3.079 1.777 37.767", "C 3.079 1.777 39.661", "Si 1.539 0.889 40.289", "C 1.539 0.889 42.176", "Si 0.000 0.000 42.802", "C 0.000 0.000 44.690"]}, "notes_on_the_results": {"doubts": ["In HSE06 the DFT code warned of excitonic_instability. That is a numerical caution on a cell with little or no gap, and not a finding."]}, "run_times": ["r²SCAN relaxation of the perfect crystal, in the DFT code (12 atoms): 18 s on 8 vCPUs (AMD EPYC).", "r²SCAN relaxation of a fault, with single points of it and of the perfect crystal, in the DFT code (36 atoms): 390 s on 16 vCPUs (Intel Xeon 6975P-C).", "HSE06 single points on r²SCAN's structures, in the DFT code (36 atoms): 575 s on 16 vCPUs (AMD EPYC).", "PBEsol search for the perfect crystal's volume, in the DFT code (12 atoms): 4 s on 8 vCPUs (AMD EPYC).", "PBEsol single points on r²SCAN's structures, in the DFT code (36 atoms): 333 s on 16 vCPUs (Intel Xeon Platinum 8488C).", "LDA search for the perfect crystal's volume, in the DFT code (12 atoms): 7 s on 8 vCPUs (AMD EPYC).", "LDA single points on r²SCAN's structures, in the DFT code (36 atoms): 310 s on 16 vCPUs (AMD EPYC 9755)."]}